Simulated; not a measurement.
{"series": "The step along [1-10] between (110) terraces, on the (4 4 -1) faces of B2 crystals", "what_changes": "the crystal", "about": "These values are gathered from the members' own records, and the series may have further members that aren't given here. A pair of members is compared in the methods that have both. The methods disagree on it if two put it in opposite orders, each by more than any stated margin, and it's otherwise too close to tell if one is within that margin. Signs are counted likewise. A percentage is null where the mean size is within the margin. Agreement between methods doesn't show that they're right.", "quantities": [{"quantity": "the step's energy, in meV/Å, with its lowest ending and the chemical potentials midway", "methods_and_checks": ["Single points in VASP on PBEsol's structures, each stretched to the method's own bulk lattice, at 0 K and with no reconstruction. The slabs are about 18 Å thick, with 0.3 eV of smearing. The method missed our check against 13 measured step energies: r²SCAN+rVV10 was within 20% on Cu, Ag, Pt and Pb, but far off on TiN(111) and Nb(110). Its dipoles were 28% and 76% under two measured ones."], "members": [{"member": "NiAl", "r²SCAN+rVV10": 120.6, "PBEsol": 115.3, "RPBE": 113.8, "LDA": 110.3}, {"member": "RuAl", "note": "Of the first ending: A numerical check moves PBEsol's 160 meV by 47 meV, so the values may be off by about as much.", "r²SCAN+rVV10": 50.6, "PBEsol": 38.0, "RPBE": 40.4, "LDA": 28.5}], "agreement": {"margin": 3.0, "all methods": {"on_each_member's_sign": {"agree": 2, "disagree": 0}, "on_each_pair's_order": {"agree": 1, "disagree": 0}}, "PBEsol against r²SCAN+rVV10": {"on_each_member's_sign": {"agree": 2, "disagree": 0}, "on_each_pair's_order": {"agree": 1, "disagree": 0}, "mean_difference": -8.95, "mean_absolute_difference_as_percent_of_the_mean_size": 10.5, "mean_absolute_difference_in_changes_between_members_as_percent_of_their_mean_size": 10.4}, "RPBE against r²SCAN+rVV10": {"on_each_member's_sign": {"agree": 2, "disagree": 0}, "on_each_pair's_order": {"agree": 1, "disagree": 0}, "mean_difference": -8.5, "mean_absolute_difference_as_percent_of_the_mean_size": 9.9, "mean_absolute_difference_in_changes_between_members_as_percent_of_their_mean_size": 4.9}, "LDA against r²SCAN+rVV10": {"on_each_member's_sign": {"agree": 2, "disagree": 0}, "on_each_pair's_order": {"agree": 1, "disagree": 0}, "mean_difference": -16.2, "mean_absolute_difference_as_percent_of_the_mean_size": 18.9, "mean_absolute_difference_in_changes_between_members_as_percent_of_their_mean_size": 16.9}}}, {"quantity": "the step's dipole, in debye for each period, with its lowest ending and the chemical potentials midway", "methods_and_checks": ["Single points in VASP on PBEsol's structures, each stretched to the method's own bulk lattice, at 0 K and with no reconstruction. The slabs are about 18 Å thick, with 0.3 eV of smearing. The method missed our check against 13 measured step energies: r²SCAN+rVV10 was within 20% on Cu, Ag, Pt and Pb, but far off on TiN(111) and Nb(110). Its dipoles were 28% and 76% under two measured ones."], "members": [{"member": "NiAl", "r²SCAN+rVV10": 0.226, "PBEsol": 0.223, "RPBE": 0.186, "LDA": 0.233}, {"member": "RuAl", "note": "Of the first ending: A numerical check moves PBEsol's 160 meV by 47 meV, so the values may be off by about as much.", "r²SCAN+rVV10": 0.085, "PBEsol": 0.099, "RPBE": 0.073, "LDA": 0.113}], "agreement": {"margin": 0.02, "all methods": {"on_each_member's_sign": {"agree": 2, "disagree": 0}, "on_each_pair's_order": {"agree": 1, "disagree": 0}}, "PBEsol against r²SCAN+rVV10": {"on_each_member's_sign": {"agree": 2, "disagree": 0}, "on_each_pair's_order": {"agree": 1, "disagree": 0}, "mean_difference": 0.0055, "mean_absolute_difference_as_percent_of_the_mean_size": 5.5, "mean_absolute_difference_in_changes_between_members_as_percent_of_their_mean_size": 12.1}, "RPBE against r²SCAN+rVV10": {"on_each_member's_sign": {"agree": 2, "disagree": 0}, "on_each_pair's_order": {"agree": 1, "disagree": 0}, "mean_difference": -0.026, "mean_absolute_difference_as_percent_of_the_mean_size": 16.7, "mean_absolute_difference_in_changes_between_members_as_percent_of_their_mean_size": 19.9}, "LDA against r²SCAN+rVV10": {"on_each_member's_sign": {"agree": 2, "disagree": 0}, "on_each_pair's_order": {"agree": 1, "disagree": 0}, "mean_difference": 0.0175, "mean_absolute_difference_as_percent_of_the_mean_size": 11.3, "mean_absolute_difference_in_changes_between_members_as_percent_of_their_mean_size": 14.9}}}]}